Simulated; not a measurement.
{"material": "HfN on CdTe(110)", "family": "semiconductors under one contact", "design": {"semiconductor": "CdTe", "face": "(110)", "contact": "HfN"}, "name": "HfN on CdTe(110)", "semiconductor": "CdTe", "semiconductor_face": "(110)", "contact": "HfN", "contact_structure": "rock salt", "contact_space_group": "Fm-3m", "spin": "none, so any magnetic order is left out", "terminating_element": null, "segregated_element": null, "method": "Periodic cells of alternating semiconductor and contact, each with two interfaces and its own orientation of the contact, which takes the strain. The learned potential PET-MAD chose each cell's endings and arrangement. Our DFT code then relaxed all but the semiconductor's middle in r²SCAN (PAW, 480 eV). A barrier joins r²SCAN's Fermi level to the bulk's HSE06 band edges through the electrostatic potential in that middle, with spin–orbit coupling in the valence edge. It and the interface energy are means of the cell's two interfaces. The interface energy is against the bulk semiconductor and the strained contact, whose strain energy is the learned potential's, at the chemical potentials given, which are in the middle of any range that is left free, and against the pure element for any added atoms. That with no reservoir has each cell at the potentials that favour it least, of those that the two crystals allow. A relaxation has settled once its forces are under 0.12 eV/Å and the next step promises under 0.03 eV, or once they are under 0.35 eV/Å and two steps have gained under 0.03 eV.", "check_against_measurements": {"summary": "The calculated electron barriers were compared with 84 published values, for cleanly laid metals and a few silicides on 16 semiconductors, and their difference between two semiconductors under one contact was 0.42 eV off (root mean square), or 0.38 eV without two partly finished cases. Diamond, SiC, GaN and ZnO were then set aside, as their barriers had been 0.6 to 1.2 eV off in separate checks of changing the contact, and on the other eleven it was 0.30 eV off, against 0.58 eV for predicting none, with barriers that were 0.16 eV too low on average, and nearly 0.4 eV on ZnS, ZnTe and CdTe. The difference between two contacts on one III–V crystal was worse than predicting none, and so was that between two nitrides or other such compounds on Si or Ge. On Ge, counting a later comparison, six of the seven contacts that were calculated under 0.35 eV measure 0.49 to 0.60. The ordered alloys, InAs, GaSb, AlSb, AlP, BP, BAs, BeTe, CdSe, the polar faces of CdS, compound contacts on any of these but Si and Ge, hole barriers, interface energies and the effect of changing the face are unchecked.", "properties": {"electron barrier": {"bar": "missed, with an error in a change of 0.42 eV, against a bar of 0.40 and 1.50 for predicting no change, once two partly finished cases are counted", "least_change_taken_as_resolved": "0.45 eV"}}, "failed": {"a barrier's change between two contacts on one III–V crystal": "an error in a change of 0.22 eV, against a bar of 0.40 and 0.17 for predicting no change", "a barrier's change between two nitrides or other such compounds on Si or Ge": "an error in a change of 0.36 eV, against a bar of 0.40 and 0.26 for predicting no change"}}, "notes": ["with one cell, the barrier is that of the arrangement found, and another search could give a different one", "every interface is clean and at 0 K; the search lets the outer 3 to 4 Å of each crystal mix, which for a reactive metal can take up most or all of the contact, as that may be only 11 Å thick", "the search is short and can miss the lowest arrangement, and the barriers have no image lowering or band bending", "the k-mesh is shifted to leave out the zone's centre, so states at a band's very edge aren't sampled; a negative barrier means that the Fermi level lies in the band, and its size is rough", "VASP supplied the band edges' small steps from the k-mesh to the true extrema, and the spin–orbit shift"], "caution": "Some of these results are doubtful; see the notes after them.", "electron_barrier_eV": 0.72, "hole_barrier_eV": 0.53, "hse06_band_gap_eV": 1.24, "interface_energy_J_per_m2": 1.04, "interface_energy_with_no_reservoir_J_per_m2": 1.49, "values_are": "means over the cells", "cells_without_a_result": 0, "barrier_standard_error_eV": 0.14, "barrier_standard_error_is": "from the 0.14 eV by which such a contact's cells usually scatter", "chemical_potentials_against_the_elements_eV": {"Cd": -0.57, "Te": -0.57, "Hf": -1.88, "N": -1.88}, "cells": [{"contact_face": "(100)", "contact_strains_percent": [2.5, -3.4], "area_angstrom2": 60.9, "formula": "Cd21Hf36N36Te27", "electron_barrier_eV": 0.72, "hole_barrier_eV": 0.53, "interface_energy_J_per_m2": 1.04, "rough_electron_barriers_at_the_semiconductors_upper_and_lower_faces_from_the_field_in_its_middle_eV": [0.82, 0.61], "k_mesh": [4, 4, 1], "largest_force_eV_per_angstrom": 0.226, "relaxation_settled": true, "thickest_mixed_layer_angstrom": 0.0, "contact_atoms": 72, "contact_atoms_over_3.6_angstrom_from_the_semiconductors": 53, "structure_from_the_learned_potential": {"lattice_angstrom": [[0.0, 6.561, 0.0], [-9.278, 0.0, 0.0], [-4.567, 2.113, 43.593]], "species": ["Hf", "Hf", "N", "N", "N", "N", "N", "N", "Hf", "Hf", "Hf", "Hf", "N", "N", "Hf", "Hf", "Hf", "N", "N", "Hf", "Hf", "N", "Hf", "N", "Te", "Te", "Te", "Cd", "Te", "Cd", "Cd", "Te", "Te", "Cd", "Te", "Cd", "Te", "Te", "Cd", "Cd", "Te", "Te", "Cd", "Cd", "Te", "Te", "Cd", "Cd", "Te", "Te", "Cd", "Cd", "Te", "Te", "Cd", "Cd", "Te", "Te", "Cd", "Cd", "Te", "Te", "Cd", "Cd", "Cd", "Cd", "Te", "Te", "Te", "Te", "Te", "Te", "Hf", "Hf", "N", "N", "Hf", "Hf", "Hf", "Hf", "N", "N", "N", "N", "Hf", "Hf", "Hf", "Hf", "Hf", "Hf", "N", "N", "N", "N", "N", "N", "N", "N", "N", "N", "N", "N", "Hf", "Hf", "Hf", "Hf", "Hf", "Hf", "N", "N", "N", "N", "N", "N", "Hf", "Hf", "Hf", "Hf", "Hf", "Hf"], "cartesian_positions_angstrom": [[-7.023, 4.339, -19.384], [-7.023, 1.066, -19.384], [-8.568, 5.981, -19.249], [-5.473, 5.981, -19.247], [-2.382, 5.984, -19.212], [-8.569, 2.705, -19.238], [-5.471, 2.706, -19.237], [-2.38, 2.7, -19.198], [-0.837, 1.071, -19.328], [-3.928, 1.073, -19.326], [-0.843, 4.333, -19.313], [-3.922, 4.332, -19.31], [-7.021, 1.076, -17.246], [-7.02, 4.335, -17.244], [-2.384, 5.998, -17.07], [-5.505, 5.985, -17.048], [-8.549, 5.98, -17.037], [-0.798, 1.056, -17.075], [-3.966, 1.054, -17.062], [-8.544, 2.706, -17.009], [-5.489, 2.705, -17.004], [-0.818, 4.347, -16.993], [-2.372, 2.695, -16.931], [-3.942, 4.35, -16.976], [-7.009, 5.975, -14.439], [-6.99, 2.714, -14.389], [-2.386, 1.843, -14.066], [-0.429, 0.02, -13.485], [-4.548, 5.113, -11.772], [-2.515, 3.249, -11.518], [-6.802, 3.544, -11.425], [-0.101, 4.826, -11.388], [-6.936, 1.618, -9.354], [-4.626, 6.451, -9.318], [-2.363, 1.618, -9.242], [-0.02, 0.057, -9.172], [-4.662, 4.911, -6.95], [0.021, 4.895, -6.934], [-2.331, 3.301, -6.945], [-6.944, 3.224, -6.995], [-2.32, 1.64, -4.639], [-6.959, 1.64, -4.639], [0.0, 0.0, -4.639], [-4.639, 0.0, -4.639], [0.0, 4.92, -2.32], [-4.639, 4.92, -2.32], [-6.959, 3.28, -2.32], [-2.32, 3.28, -2.32], [-6.959, 1.64, 0.0], [-2.32, 1.64, 0.0], [-4.639, 0.0, 0.0], [0.0, 0.0, 0.0], [-4.639, 4.92, 2.32], [0.0, 4.92, 2.32], [-2.32, 3.28, 2.32], [-6.959, 3.28, 2.32], [-2.32, 1.64, 4.639], [-6.959, 1.64, 4.639], [0.0, 0.0, 4.639], [-4.639, 0.0, 4.639], [0.02, 4.887, 6.926], [-4.66, 4.888, 6.926], [-6.959, 3.194, 7.065], [-2.32, 3.266, 6.993], [-9.268, 0.397, 8.804], [-4.65, 0.399, 8.803], [-2.319, 1.786, 9.351], [-6.961, 1.776, 9.492], [-4.272, 3.154, 12.496], [-0.344, 3.15, 12.496], [-4.281, 6.469, 12.478], [-0.335, 6.466, 12.478], [-2.308, 3.17, 14.862], [-2.308, 6.45, 14.862], [-6.946, 1.532, 15.182], [-6.946, 4.81, 15.182], [-5.39, 3.173, 15.128], [-8.504, 3.174, 15.129], [-5.39, 6.451, 15.135], [-8.505, 6.453, 15.136], [-0.806, 4.817, 15.34], [-3.809, 4.816, 15.34], [-0.806, 1.525, 15.341], [-3.809, 1.525, 15.34], [-6.948, 4.811, 17.481], [-0.78, 1.534, 17.478], [-3.835, 4.812, 17.478], [-6.947, 1.533, 17.48], [-0.78, 4.812, 17.478], [-3.835, 1.533, 17.478], [-8.501, 6.454, 17.394], [-5.39, 6.453, 17.393], [-5.389, 3.173, 17.392], [-8.502, 3.173, 17.393], [-2.306, 6.453, 17.4], [-2.306, 3.173, 17.399], [-0.759, 4.815, 19.771], [-6.945, 4.815, 19.774], [-3.853, 4.815, 19.77], [-0.759, 1.534, 19.771], [-6.945, 1.534, 19.777], [-3.853, 1.534, 19.769], [-8.486, 6.455, 19.733], [-5.407, 6.455, 19.731], [-2.308, 6.455, 19.752], [-8.486, 3.174, 19.73], [-5.407, 3.174, 19.729], [-2.308, 3.175, 19.751], [-8.491, 3.178, 21.977], [-5.403, 3.178, 21.975], [-2.308, 3.177, 21.95], [-8.492, 6.457, 21.99], [-5.402, 6.457, 21.987], [-2.307, 6.458, 21.953], [-6.948, 4.819, 22.044], [-3.863, 4.818, 22.02], [-0.755, 4.818, 22.021], [-6.949, 1.535, 22.056], [-3.863, 1.537, 22.019], [-0.754, 1.537, 22.021]]}, "structure_relaxed_in_r2scan": {"lattice_angstrom": [[0.0, 6.561, 0.0], [-9.278, 0.0, 0.0], [-4.579, 2.074, 43.7]], "species": ["Hf", "Hf", "N", "N", "N", "N", "N", "N", "Hf", "Hf", "Hf", "Hf", "N", "N", "Hf", "Hf", "Hf", "N", "N", "Hf", "Hf", "N", "Hf", "N", "Te", "Te", "Te", "Cd", "Te", "Cd", "Cd", "Te", "Te", "Cd", "Te", "Cd", "Te", "Te", "Cd", "Cd", "Te", "Te", "Cd", "Cd", "Te", "Te", "Cd", "Cd", "Te", "Te", "Cd", "Cd", "Te", "Te", "Cd", "Cd", "Te", "Te", "Cd", "Cd", "Te", "Te", "Cd", "Cd", "Cd", "Cd", "Te", "Te", "Te", "Te", "Te", "Te", "Hf", "Hf", "N", "N", "Hf", "Hf", "Hf", "Hf", "N", "N", "N", "N", "Hf", "Hf", "Hf", "Hf", "Hf", "Hf", "N", "N", "N", "N", "N", "N", "N", "N", "N", "N", "N", "N", "Hf", "Hf", "Hf", "Hf", "Hf", "Hf", "N", "N", "N", "N", "N", "N", "Hf", "Hf", "Hf", "Hf", "Hf", "Hf"], "cartesian_positions_angstrom": [[-7.012, 4.376, -19.387], [-7.011, 1.097, -19.392], [-8.563, 6.014, -19.3], [-5.456, 6.013, -19.283], [-2.37, 6.014, -19.25], [-8.558, 2.739, -19.285], [-5.461, 2.738, -19.295], [-2.37, 2.736, -19.246], [-0.818, 1.103, -19.358], [-3.922, 1.105, -19.362], [-0.824, 4.37, -19.346], [-3.914, 4.363, -19.344], [-7.007, 1.107, -17.237], [-7.007, 4.374, -17.228], [-2.377, 6.031, -17.11], [-5.497, 6.019, -17.095], [-8.535, 6.016, -17.084], [-0.804, 1.088, -17.112], [-3.939, 1.087, -17.122], [-8.527, 2.737, -17.07], [-5.481, 2.74, -17.07], [-0.822, 4.377, -17.041], [-2.358, 2.723, -17.004], [-3.918, 4.384, -17.034], [-7.085, 6.069, -14.435], [-6.953, 2.752, -14.396], [-2.447, 1.75, -14.101], [-0.459, 0.041, -13.394], [-4.546, 5.081, -11.756], [-2.551, 3.165, -11.553], [-6.815, 3.54, -11.406], [-0.137, 4.76, -11.362], [-6.934, 1.589, -9.353], [-4.615, 6.421, -9.31], [-2.366, 1.599, -9.224], [-0.029, 0.031, -9.178], [-4.669, 4.892, -6.941], [0.021, 4.888, -6.927], [-2.332, 3.301, -6.94], [-6.955, 3.209, -6.998], [-2.32, 1.64, -4.639], [-6.959, 1.64, -4.639], [0.0, 0.0, -4.639], [-4.639, 0.0, -4.639], [0.0, 4.92, -2.32], [-4.639, 4.92, -2.32], [-6.959, 3.28, -2.32], [-2.32, 3.28, -2.32], [-6.959, 1.64, 0.0], [-2.32, 1.64, 0.0], [-4.639, 0.0, 0.0], [0.0, 0.0, 0.0], [-4.639, 4.92, 2.32], [0.0, 4.92, 2.32], [-2.32, 3.28, 2.32], [-6.959, 3.28, 2.32], [-2.32, 1.64, 4.639], [-6.959, 1.64, 4.639], [0.0, 0.0, 4.639], [-4.639, 0.0, 4.639], [0.024, 4.875, 6.907], [-4.658, 4.874, 6.906], [-6.956, 3.199, 7.032], [-2.317, 3.276, 6.969], [-9.258, 0.425, 8.713], [-4.651, 0.426, 8.711], [-2.315, 1.774, 9.311], [-6.954, 1.774, 9.444], [-4.34, 2.952, 12.517], [-0.286, 2.957, 12.519], [-4.346, 6.707, 12.501], [-0.283, 6.704, 12.504], [-2.31, 3.157, 15.023], [-2.31, 6.464, 15.052], [-6.95, 1.531, 15.289], [-6.948, 4.81, 15.272], [-5.392, 3.167, 15.24], [-8.508, 3.167, 15.239], [-5.392, 6.455, 15.244], [-8.507, 6.453, 15.244], [-0.788, 4.81, 15.345], [-3.832, 4.811, 15.343], [-0.798, 1.53, 15.415], [-3.824, 1.53, 15.415], [-6.95, 4.813, 17.569], [-0.78, 1.529, 17.549], [-3.842, 4.81, 17.536], [-6.95, 1.528, 17.571], [-0.78, 4.811, 17.538], [-3.838, 1.528, 17.552], [-8.505, 6.451, 17.451], [-5.394, 6.449, 17.451], [-5.394, 3.171, 17.455], [-8.505, 3.17, 17.455], [-2.31, 6.444, 17.413], [-2.311, 3.175, 17.423], [-0.759, 4.808, 19.857], [-6.948, 4.809, 19.872], [-3.862, 4.81, 19.856], [-0.757, 1.531, 19.866], [-6.95, 1.53, 19.885], [-3.864, 1.532, 19.864], [-8.498, 6.45, 19.759], [-5.402, 6.45, 19.761], [-2.31, 6.449, 19.764], [-8.497, 3.168, 19.767], [-5.401, 3.171, 19.766], [-2.31, 3.172, 19.767], [-8.494, 3.172, 22.03], [-5.404, 3.17, 22.031], [-2.31, 3.17, 22.006], [-8.496, 6.45, 22.041], [-5.402, 6.448, 22.04], [-2.31, 6.449, 22.017], [-6.95, 4.812, 22.124], [-3.858, 4.808, 22.107], [-0.76, 4.811, 22.101], [-6.95, 1.529, 22.137], [-3.855, 1.528, 22.102], [-0.766, 1.53, 22.11]]}}], "notes_on_the_results": {"notes": ["in cell 1 the two interfaces together are rich in the semiconductor's anions, as the search could choose among a face's endings and add atoms; a real contact with fewer to draw on could have another barrier", "the search could add or remove atoms at the chemical potentials given, as if from a reservoir, and the interface energy includes what that gained; had the two crystals been their only source, with pure elements left over, the same cells would give 1.49 J/m², or less if those elements reacted in turn", "the calculated gap is 0.2 to 0.4 eV narrower than the measured one"]}, "run_times": ["structure search with the learned potential PET-MAD, 5 runs (109 to 180 atoms): 350 to 944 s each on 16 vCPUs (AMD EPYC, Intel Xeon).", "r²SCAN relaxation in our DFT code (120 atoms): 571 s on 16 vCPUs (Intel Xeon).", "r²SCAN single point in our DFT code (120 atoms): 1,491 s on 16 vCPUs (AMD EPYC)."]}